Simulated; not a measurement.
{"formula": "Mg3Al2Si3O12", "space_group": "Ia-3d", "property": "relaxed structure and ground state", "method": {"name": "PBEsol", "program": "dft", "in_general": "The crystal is relaxed with density functional theory in a plane-wave PAW code, using PBEsol, a GGA functional, with spin. DFT starts from a learned potential's guess (PET-MAD or PET-OMat) where that lies near the starting structure, and from the starting structure too where the guess goes far. A few collinear magnetic orders are tried wherever a moment survives, and the relaxation keeps the starting symmetry unless such an order lowers it. All this is at 0 K, for perfectly ordered crystals, without zero-point energy, spin–orbit coupling, a Hubbard U or long-range dispersion forces."}, "structure": {"cell": {"a": 11.467}, "sites": [["Mg", "24c", 0.125, 0, 0.25], ["Al", "16a", 0, 0, 0], ["Si", "24d", 0.375, 0, 0.25], ["O", "96h", 0.0326, 0.5513, 0.3468]], "relaxed_in": "PBEsol", "starting_structure": "a measured one from the Crystallography Open Database", "before_relaxation": {"space_group": "Ia-3d", "cell": {"a": 11.454}, "sites": [["Mg", "24c", 0.125, 0, 0.25], ["Al", "16a", 0, 0, 0], ["Si", "24d", 0.375, 0, 0.25], ["O", "96h", 0.0329, 0.5503, 0.3467]]}}, "values": {"volume_Å3_per_atom": 9.42, "density_g_per_cm3": 3.55, "formation_energy_eV_per_atom": -2.925, "band_gap_eV": 5.05, "least_direct_gap_eV": 5.1, "magnetic_order": "none"}, "measured": ["Measured at 300 K: a = 11.454 Å (Pavese et al., American Mineralogist 80, 457, 1995; COD 9001685). The relaxed volume is 0.3% larger. In the measured cell, the relaxed fractional coordinates put every atom within 0.02 Å of its measured place."], "notes_on_the_results": {"notes": ["Relaxed Mg₃Al₂Si₃O₁₂: space group Ia-3d, 80 atoms in the primitive cell, 9.42 Å³ per atom, 3.55 g/cm³", "Neighbours: Mg has 8 O (4 at 2.20 and 4 at 2.33 Å). Al has 6 O at 1.89 Å [AlO₆ octahedron]. Si has 4 O at 1.64 Å [SiO₄ tetrahedron, angles 100 to 115°]. O has 1 Si at 1.64 Å, 1 Al at 1.89 Å (Si–O–Al 130°) and 2 Mg at 2.20 and 2.33 Å. The shortest Mg–Si distance is 2.87 Å, Mg–Al 3.21 Å, Al–Si 3.21 Å, Mg–Mg 3.51 Å and Si–Si 3.51 Å.", "Formation energy: −2.925 eV per atom, from hcp Mg (space group P6_3/mmc), fcc Al (space group Fm-3m), Si (space group Fd-3m) and O₂ molecules.", "Magnetism: no moments survive from a start with parallel spins.", "Band gap (PBEsol): 5.05 eV, indirect, from H to Γ. The least direct gap is 5.10 eV, at Γ."]}, "run_times": {"this_calculation": ["The learned potential PET-MAD, first guess at the structure, which DFT may not use (80 atoms): 13 s on 4 vCPUs (Intel Xeon).", "PBEsol single point, 2 runs (80 atoms): 8 s (3×3×3 k-mesh, spin-polarised) and 10 s (4×4×4 k-mesh) on 16 vCPUs (AMD EPYC).", "PBEsol relaxation (80 atoms, 3×3×3 k-mesh, 5 steps): 11 s on 16 vCPUs (AMD EPYC).", "PBEsol single point with band energies, 3 runs (80 atoms, 3×3×3 k-mesh): from 15 s (bands at 22 k-points) to 23 s (bands at 11 k-points) on 16 vCPUs, summing to 54 s.", "Together these used 23 vCPU-minutes."]}}